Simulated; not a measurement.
{"formula": "Sm(NH2SO3)3·2H2O", "space_group": "P-1", "property": "band gap", "method": {"name": "HSE06, without phonons or spin–orbit coupling", "program": "our DFT code", "known_error": "In our tests on 19 crystals other than halides to which it gave over 6 eV, HSE06 missed the measured gap, mostly an edge of absorption, by 0.65 eV on average, and was usually too narrow."}, "notes": ["Real 4f levels can lie within the gap, and absorb light below it.", "Coordinates of k are in the reciprocal axes of the conventional cell.", "The remaining notes are on the crystal's structure and ground state.", "Sm is calculated as trivalent, with its 4f electrons held in the core, so their moment and levels are left out. Its PAW file is pslibrary's, regenerated with an added f projector that was set by agreement with VASP.", "Sm's empty 4f level may really lie below the conduction band, and narrow the gap."], "values": {"band_gap_eV": 7.53, "gap_type": "indirect", "valence_top_at": "zone-boundary point k = (0, 0.5, 0)", "conduction_bottom_at": "Γ", "least_direct_gap_eV": 7.6, "least_direct_gap_at": "Γ"}, "structure": {"cell": {"a": 7.733, "b": 8.908, "c": 9.094, "alpha": 117.66, "beta": 94.5, "gamma": 92.37}, "sites": [["Sm", "2i", 0.2227, 0.3773, 0.215], ["N", "2i", 0.2173, 0.9122, 0.254], ["N", "2i", 0.2326, 0.3302, 0.6946], ["N", "2i", 0.3209, 0.8665, 0.738], ["H", "2i", 0.1209, 0.9732, 0.3247], ["H", "2i", 0.1311, 0.2427, 0.6232], ["H", "2i", 0.1923, 0.4498, 0.7501], ["H", "2i", 0.2791, 0.0231, 0.1391], ["H", "2i", 0.3013, 0.0236, 0.9652], ["H", "2i", 0.3267, 0.3257, 0.8794], ["H", "2i", 0.3184, 0.9007, 0.3267], ["H", "2i", 0.3874, 0.7858, 0.7674], ["H", "2i", 0.3956, 0.9036, 0.6709], ["H", "2i", 0.5068, 0.3469, 0.9895], ["S", "2i", 0.1369, 0.7651, 0.6206], ["S", "2i", 0.1393, 0.7234, 0.1044], ["S", "2i", 0.3944, 0.3226, 0.5843], ["O", "2i", 0.0297, 0.2457, 0.9546], ["O", "2i", 0.0345, 0.7374, 0.7359], ["O", "2i", 0.0663, 0.88, 0.5638], ["O", "2i", 0.1202, 0.6058, 0.1754], ["O", "2i", 0.1737, 0.602, 0.4845], ["O", "2i", 0.2643, 0.6724, 0.9823], ["O", "2i", 0.3079, 0.0951, 0.0866], ["O", "2i", 0.323, 0.2884, 0.4169], ["O", "2i", 0.3806, 0.3439, 0.989], ["O", "2i", 0.4942, 0.1859, 0.5775], ["O", "2i", 0.4871, 0.4926, 0.6797]], "relaxed_in": "r²SCAN+rVV10", "starting_structure": "a calculated one from the Materials Project"}, "ground_state": {"method": "r²SCAN+rVV10", "program": "our DFT code", "energy_above_hull_meV_per_atom": 70, "band_gap_eV": 6.24, "magnetic_order_without_4f_moments": "none"}, "run_times": {"this_property": ["Our DFT code, HSE06 single point with band energies (56 atoms, 12 k-points, bands at 8 k-points): 8.6 min on 16 vCPUs (AMD EPYC)."]}}